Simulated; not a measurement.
{"formula": "Rb3IBrF", "space_group": "C2/m", "property": "relaxed structure and formation energy", "method": {"name": "r²SCAN+rVV10", "program": "dft"}, "notes": ["A learned potential took the relaxation's first steps, and DFT finished it. No distortion of lower symmetry was looked for, except any that an order of spins or orbitals brings, so the crystal may be unstable against one.", "The values with spin–orbit coupling rest on a further run, with no atom moved. All the others leave it out.", "The hull is built from a list of measured and predicted phases of these elements, in the same method. Most of those were relaxed by a learned potential and then loosely by DFT, which in a few left the potential's cell as it was.", "A label such as Rb1 counts that element's sites, in the structure's order.", "The formation energy is relative to bcc Rb, solid I₂, solid Br₂ and F₂ molecules.", "Our list of phases has no other structure of this formula, so none was compared.", "The gap of a halide in r²SCAN+rVV10 is typically 25 to 35% too narrow, by our tests.", "With spin–orbit coupling a gap in r²SCAN+rVV10 is usually too narrow, so it needn't be nearer the real one than the gap without."], "values": {"formation_energy_eV_per_atom": -2.142, "energy_above_hull_meV_per_atom": 63, "cohesive_energy_eV_per_atom": 3.19, "band_gap_eV": 4.66, "gap_is_direct": true, "least_direct_gap_eV": 4.66, "density_g_per_cm3": 3.53, "volume_Å3_per_atom": 37.82, "magnetic_order": "none", "formation_energy_with_spin_orbit_eV_per_atom": -2.137, "band_gap_with_spin_orbit_eV": 4.41, "least_direct_gap_with_spin_orbit_eV": 4.41, "dimensions_of_bonding": 3, "is_polar": false, "nearest_neighbours_Å": {"Rb–F": 2.67, "Rb–Br": 3.48, "Rb–I": 3.65}, "neighbours": {"Rb1": "2 F at 2.69 Å (178° apart), 2 Br at 3.48 and 3.51 Å and 2 I at 3.68 and 3.70 Å [RbF₂Br₂I₂ octahedron, angles 82 to 104°]", "Rb2": "1 F at 2.68 Å, 3 Br (1 at 3.48 and 2 at 3.49 Å) and 2 I at 3.67 Å [RbFBr₃I₂ octahedron, angles 82 to 101°]", "Rb3": "1 F at 2.67 Å, 2 Br at 3.49 Å and 3 I (1 at 3.65 and 2 at 3.67 Å) [RbFBr₂I₃ octahedron, angles 82 to 101°]", "I": "7 Rb at 3.65 to 3.70 Å", "Br": "7 Rb (2 at 3.48, 4 at 3.49 and 1 at 3.51 Å)", "F": "4 Rb (1 at 2.67, 1 at 2.68 and 2 at 2.69 Å)"}, "shortest_distances_of_other_pairs_Å": {"Rb–Rb": 3.77}, "lowest_mixture_of_other_formulas": [{"formula": "Rb2IF", "space_group": "P4/nmm", "share_of_atoms": 0.667, "formation_energy_eV_per_atom": -2.315, "structure_is_from": "Alexandria"}, {"formula": "RbBr", "space_group": "Pm-3m", "share_of_atoms": 0.333, "formation_energy_eV_per_atom": -1.985, "structure_is_from": "the Materials Project"}], "energy_above_that_mixture_meV_per_atom": 63}, "structure": {"cell": {"a": 18.492, "b": 5.381, "c": 9.431, "beta": 104.69}, "sites": [["Rb", "4i", 0.001, 0, 0.271], ["Rb", "4i", 0.348, 0, 0.6602], ["Rb", "4i", 0.3531, 0, 0.1921], ["I", "4i", 0.1493, 0, 0.0741], ["Br", "4i", 0.1537, 0, 0.576], ["F", "4i", 0.4975, 0, 0.7244]], "relaxed_in": "r²SCAN+rVV10", "before_relaxation": {"source": "a calculated one from the Alexandria database", "space_group": "C2/m", "cell": {"a": 18.827, "b": 5.493, "c": 9.775, "beta": 103.94}, "sites": [["Rb", "4i", 0.0018, 0, 0.268], ["Rb", "4i", 0.3471, 0, 0.6664], ["Rb", "4i", 0.3537, 0, 0.1963], ["I", "4i", 0.1503, 0, 0.0682], ["Br", "4i", 0.1518, 0, 0.5703], ["F", "4i", 0.4969, 0, 0.7296]]}}, "notes_on_the_results": {"notes": ["The RbBr in the mixture lies 3 meV per atom below its usual form, which is in space group Fm-3m (COD 9009737).", "No moments survive from a start with parallel spins.", "The band gap is direct, at Γ."], "on_the_method": {"known_error": "On compounds with a large volume per atom in our tests, it missed measured formation enthalpies by 0.06 eV per atom and volumes by 1.7% on average. Its competing phases and elements may have used any of our builds. Put on one zero, their energies agreed within 0.13 meV per atom in nine of ten, but about one magnetic run in fifty ended in another state."}}, "run_times": {"relaxation_and_ground_state": ["The learned potential PET-MAD, first guess at the structure, which DFT may not use (12 atoms): 14 s on 4 vCPUs (Intel Xeon).", "r²SCAN+rVV10 single point, 2 runs (12 atoms): 16 s (16 k-points) and 22 s (24 k-points, spin-polarised) on 4 vCPUs (Intel Xeon).", "r²SCAN+rVV10 relaxation, 2 runs (12 atoms): 13 s (24 k-points, 7 steps) and 15 s (96 k-points, 2 steps) on 16 vCPUs (Intel Xeon).", "r²SCAN+rVV10 single point with band energies (12 atoms, 25 k-points, bands at 42 k-points): 13 s on 16 vCPUs (Intel Xeon).", "r²SCAN+rVV10 single point with band energies (12 atoms, 25 k-points, bands at 5 k-points): 17 s on 4 vCPUs (Intel Xeon).", "r²SCAN+rVV10+SOC single point with band energies, 2 runs (12 atoms, 16 k-points): 12 s (bands at 11 k-points) and 17 s (with a search for the band edges over many further k-points) on 16 vCPUs (Intel Xeon).", "Together these used 23 vCPU-minutes."]}}